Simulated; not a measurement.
{"formula": "Ba4AuSi22", "space_group": "Ama2", "property": "electric field gradients and quadrupole couplings", "method": {"name": "r²SCAN", "program": "dft", "known_error": "These runs use's own PAW data, which differ from the ground state's."}, "notes": ["The gradients are for atoms at rest. Vzz is the tensor's principal value of largest size. A coupling is the size of eQVzz/h, for the isotope's tabulated quadrupole moment Q (Stone, IAEA, INDC(NDS)-0833, 2021). A site's number counts its element's sites in the structure's order.", "Spin–orbit coupling is left out, which can move the gradients at and beside Au. In our tests it moved some heavy elements' by next to nothing, and Bi's in Bi₂Se₃ by over half."], "caution": "Some of these results are doubtful; see the notes after them.", "values": {"sites": {"Ba1": {"Vzz_1e21_V_per_m2": -6.51, "asymmetry": 0.01, "isotope": "137Ba", "quadrupole_coupling_size_MHz": 37.1, "highest_NQR_line_MHz": 18.6}, "Ba2": {"Vzz_1e21_V_per_m2": -3.56, "asymmetry": 0.93, "isotope": "137Ba", "quadrupole_coupling_size_MHz": 20.3, "highest_NQR_line_MHz": 11.5}, "Ba3": {"Vzz_1e21_V_per_m2": 3.97, "asymmetry": 0.09, "isotope": "137Ba", "quadrupole_coupling_size_MHz": 22.6, "highest_NQR_line_MHz": 11.3}, "Ba4": {"Vzz_1e21_V_per_m2": -4.92, "asymmetry": 0.18, "isotope": "137Ba", "quadrupole_coupling_size_MHz": 28.1, "highest_NQR_line_MHz": 14.1}, "Au": {"Vzz_1e21_V_per_m2": -2.73, "asymmetry": 0.12, "Vzz_axis": "at 33° to its shortest bond (to Si)", "isotope": "197Au", "quadrupole_coupling_size_MHz": 36.1, "highest_NQR_line_MHz": 18.1}, "Si1": {"Vzz_1e21_V_per_m2": 1.05, "asymmetry": 0.13}, "Si2": {"Vzz_1e21_V_per_m2": 0.32, "asymmetry": 0.89}, "Si3": {"Vzz_1e21_V_per_m2": -3.37, "asymmetry": 0.46}, "Si4": {"Vzz_1e21_V_per_m2": 0.79, "asymmetry": 0.04}, "Si5": {"Vzz_1e21_V_per_m2": 1.04, "asymmetry": 0.13}, "Si6": {"Vzz_1e21_V_per_m2": -3.56, "asymmetry": 0.59}, "Si7": {"Vzz_1e21_V_per_m2": -3.11, "asymmetry": 0.55}, "Si8": {"Vzz_1e21_V_per_m2": 0.62, "asymmetry": 0.39}, "Si9": {"Vzz_1e21_V_per_m2": -0.78, "asymmetry": 0.25}, "Si10": {"Vzz_1e21_V_per_m2": -0.82, "asymmetry": 0.64}, "Si11": {"Vzz_1e21_V_per_m2": 0.28, "asymmetry": 0.75}, "Si12": {"Vzz_1e21_V_per_m2": -1.34, "asymmetry": 0.11}, "Si13": {"Vzz_1e21_V_per_m2": 1.51, "asymmetry": 0.15}, "Si14": {"Vzz_1e21_V_per_m2": 1.21, "asymmetry": 0.19}}}, "structure": {"cell": {"a": 10.457, "b": 14.66, "c": 14.66}, "sites": [["Ba", "4a", 0, 0, 0], ["Ba", "4b", 0.25, 0.1205, 0.3532], ["Ba", "4b", 0.25, 0.2514, 0.7395], ["Ba", "4b", 0.25, 0.3658, 0.1067], ["Au", "4b", 0.25, 0.1238, 0.1132], ["Si", "4a", 0, 0, 0.4867], ["Si", "4b", 0.25, 0.0371, 0.8321], ["Si", "4b", 0.25, 0.1559, 0.9494], ["Si", "4b", 0.25, 0.3413, 0.5264], ["Si", "4b", 0.25, 0.374, 0.364], ["Si", "4b", 0.25, 0.4604, 0.6473], ["Si", "8c", 0.0553, 0.1927, 0.1783], ["Si", "8c", 0.0562, 0.3115, 0.2962], ["Si", "8c", 0.0652, 0.2475, 0.5533], ["Si", "8c", 0.0625, 0.2481, 0.9226], ["Si", "8c", 0.063, 0.4328, 0.74], ["Si", "8c", 0.0661, 0.0637, 0.738], ["Si", "8c", 0.1235, 0.4019, 0.8928], ["Si", "8c", 0.1322, 0.0942, 0.5848]], "relaxed_in": "r²SCAN", "starting_structure": "a calculated one from the Materials Project"}, "ground_state": {"method": "r²SCAN", "program": "dft", "energy_above_hull_meV_per_atom": 40, "magnetic_order": "none"}, "notes_on_the_results": {"notes": ["Among the atoms of Au, Vzz lies along 2 different directions.", "By Löwdin's projections in the DFT code, Au's d orbitals hold 9.55 electrons, and dxy + dx²−y² − (dxz + dyz)/2 − dz² is 0.00, with z along the axis of Vzz. These counts move charge from anions to cations, so they compare only between sites with like neighbours, and to about 0.03 electron. A positive imbalance makes Vzz more positive, but uneven p orbitals, which aren't counted, often outweigh it.", "The gradient at Au is less sure than the known error says. Those of linear gold(I) were 11 to 38% too small, and those of square-planar gold(III) up to 1.9 mm/s off, most of all where the measured one is near zero.", "At Ba1, Ba2, Ba3, Ba4, Si1, Si2, Si3, Si4, Si5, Si6, Si7, Si8, Si9, Si10, Si11, Si12, Si13 and Si14, a coarser mesh of k-points may change the gradient by up to a quarter, or by 0.04 × 10²¹ V/m² where it is small.", "Where the asymmetry is near 1, Vzz's sign and axis say little."]}, "run_times": {"this_property": ["r²SCAN single point with electric field gradients (54 atoms, 96 k-points): 4.9 min on 4 vCPUs (Intel Xeon).", "r²SCAN single point with electric field gradients on a coarser k-mesh as a check (54 atoms, 48 k-points): 58 s on 4 vCPUs (AMD EPYC).", "r²SCAN single point (54 atoms, 96 k-points): 1.9 min on 16 vCPUs (Intel Xeon).", "Together these used 54 vCPU-minutes."]}}